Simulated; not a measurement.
{"formula": "LaCuOTe", "space_group": "P4/nmm", "property": "relaxed structure and ground state", "method": {"name": "BLYP", "program": "dft", "in_general": "The crystal is relaxed with density functional theory in a plane-wave PAW code, using BLYP, a GGA functional, with spin. DFT starts from a learned potential's guess (PET-MAD or PET-OMat) where that lies near the starting structure, and from the starting structure too where the guess goes far. A few collinear magnetic orders are tried wherever a moment survives, and the relaxation keeps the starting symmetry unless such an order lowers it. All this is at 0 K, for perfectly ordered crystals, without zero-point energy, spin–orbit coupling, a Hubbard U or long-range dispersion forces.", "caveats": ["Spin–orbit coupling, which is left out, may narrow this gap. In our tests on 257 tellurides, pooled over methods from PBE and r²SCAN to hybrids and G₀W₀, it took 0.2 eV off the gap in the median, and up to 0.6."]}, "structure": {"origin_choice": 2, "cell": {"a": 4.257, "c": 9.77}, "sites": [["La", "2c", 0.25, 0.25, 0.378], ["Cu", "2a", 0.75, 0.25, 0], ["O", "2b", 0.75, 0.25, 0.5], ["Te", "2c", 0.25, 0.25, 0.8259]], "relaxed_in": "BLYP", "starting_structure": "a calculated one from the Materials Project", "before_relaxation": {"space_group": "P4/nmm", "origin_choice": 2, "cell": {"a": 4.183, "c": 9.385}, "sites": [["La", "2c", 0.25, 0.25, 0.3737], ["Cu", "2a", 0.75, 0.25, 0], ["O", "2b", 0.75, 0.25, 0.5], ["Te", "2c", 0.25, 0.25, 0.8244]]}}, "values": {"volume_Å3_per_atom": 22.13, "density_g_per_cm3": 6.49, "formation_energy_eV_per_atom": -1.939, "band_gap_eV": 1.31, "least_direct_gap_eV": 1.31, "magnetic_order": "none"}, "notes_on_the_results": {"notes": ["Relaxed LaCuOTe: space group P4/nmm, 8 atoms in the primitive cell, 22.13 Å³ per atom, 6.49 g/cm³", "Neighbours: La has 4 O at 2.44 Å and 4 Te at 3.61 Å [LaO₄Te₄ square antiprism]. Cu has 4 Te at 2.72 Å and 4 Cu at 3.01 Å [CuTe₄ tetrahedron, angles 103 to 113°]. O has 4 La at 2.44 Å. Te has 4 Cu at 2.72 Å and 4 La at 3.61 Å. The shortest La–La distance is 3.84 Å.", "Formation energy: −1.939 eV per atom, from double hcp La (space group P6_3/mmc), fcc Cu (space group Fm-3m), O₂ molecules and trigonal Te (space group P3_121).", "Magnetism: no moments survive from a start with parallel spins.", "Band gap (BLYP): 1.31 eV, direct, at Γ. Spin–orbit coupling, which is left out, may narrow this gap. In our tests on 257 tellurides, pooled over methods from PBE and r²SCAN to hybrids and G₀W₀, it took 0.2 eV off the gap in the median, and up to 0.6."]}, "run_times": {"this_calculation": ["BLYP single point, 2 runs (8 atoms): 6 s (64 k-points, spin-polarised) and 6 s (216 k-points) on 4 vCPUs (AMD EPYC).", "BLYP relaxation (8 atoms, 64 k-points, 7 steps): 8 s on 4 vCPUs (AMD EPYC).", "BLYP single point with band energies, 2 runs (8 atoms, 64 k-points): 4 s (bands at 3 k-points) and 7 s (bands at 58 k-points) on 4 vCPUs (AMD EPYC).", "Together these used 2.1 vCPU-minutes."]}}